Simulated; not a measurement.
{"formula": "Ni2Pd13", "space_group": "P-1", "property": "relaxed structure and formation energy", "method": {"name": "r²SCAN", "program": "dft", "known_error": "On magnetic metals in our tests, it missed measured formation enthalpies by 0.08 eV per atom and volumes by 2% on average. Its competing phases and elements may have used one too. Put on one zero, their energies agreed within 0.13 meV per atom in nine of ten, but about one magnetic run in fifty ended in another state."}, "notes": ["A learned potential took the relaxation's first steps, and DFT finished it. No distortion of lower symmetry was looked for, except any that an order of spins or orbitals brings, so the crystal may be unstable against one.", "The hull is built from a list of measured and predicted phases of these elements, in the same method. Most of those were relaxed by a learned potential and then loosely by DFT, which in a few left the potential's cell as it was.", "In our tests the cohesive energies of 22 transition metals missed by 0.4 eV per atom on average, and a compound carries its elements' errors in proportion.", "The states at the Fermi level are averaged over about 0.1 eV.", "A label such as Pd1 counts that element's sites, in the structure's order.", "The formation energy is relative to ferromagnetic fcc Ni and fcc Pd (ferromagnetic in r²SCAN, unlike the real metal; the moments lower it by about 10 meV per atom).", "Our list of phases has no other structure of this formula, so none was compared.", "r²SCAN can give a metal moments that are too large, or that the real one lacks, and can choose the wrong order."], "structure": {"cell": {"a": 4.743, "b": 6.704, "c": 7.263, "alpha": 71.64, "beta": 84.21, "gamma": 89.49}, "sites": [["Ni", "2i", 0.0674, 0.1341, 0.6001], ["Pd", "1a", 0, 0, 0], ["Pd", "2i", 0.1373, 0.2579, 0.2095], ["Pd", "2i", 0.1977, 0.4002, 0.7994], ["Pd", "2i", 0.2632, 0.533, 0.4018], ["Pd", "2i", 0.3337, 0.6673, 0.999], ["Pd", "2i", 0.3828, 0.8089, 0.5944], ["Pd", "2i", 0.473, 0.9304, 0.2042]], "relaxed_in": "r²SCAN", "before_relaxation": {"source": "a calculated one from the Alexandria database", "space_group": "P-1", "cell": {"a": 4.8, "b": 6.765, "c": 7.326, "alpha": 71.7, "beta": 83.99, "gamma": 89.82}, "sites": [["Ni", "2i", 0.0673, 0.1328, 0.6001], ["Pd", "1a", 0, 0, 0], ["Pd", "2i", 0.1338, 0.2552, 0.2118], ["Pd", "2i", 0.1976, 0.3977, 0.7997], ["Pd", "2i", 0.2626, 0.5293, 0.4023], ["Pd", "2i", 0.3326, 0.6655, 0.9984], ["Pd", "2i", 0.3893, 0.8059, 0.5941], ["Pd", "2i", 0.4686, 0.93, 0.2033]]}}, "values": {"formation_energy_eV_per_atom": 0.0, "energy_above_hull_meV_per_atom": 12, "cohesive_energy_eV_per_atom": 4.17, "band_gap_eV": 0.0, "states_at_fermi_level_per_eV_per_atom": 1.05, "unenhanced_sommerfeld_coefficient_mJ_per_K2_per_mol_of_atoms": 2.48, "density_g_per_cm3": 11.43, "volume_Å3_per_atom": 14.53, "magnetic_order": "ferromagnetic", "kind_of_order_is_decided_in_this_method": true, "net_moment_μB_per_formula_unit": 6.7, "dimensions_of_bonding": 3, "is_polar": false, "nearest_neighbours_Å": {"Ni–Pd": 2.64, "Pd–Pd": 2.68}, "neighbours": {"Ni": "11 Pd at 2.64 to 2.81 Å and 1 Ni at 2.76 Å [cuboctahedron]", "Pd1 and Pd4": "10 Pd at 2.71 to 2.82 Å and 2 Ni at 2.71 to 2.74 Å [cuboctahedron]", "Pd2": "2 Ni at 2.68 and 2.69 Å and 10 Pd at 2.69 to 2.81 Å [cuboctahedron]", "Pd3": "11 Pd at 2.71 to 2.81 Å and 1 Ni at 2.74 Å [cuboctahedron]", "Pd5": "12 Pd at 2.72 to 2.80 Å [cuboctahedron]", "Pd6": "3 Ni (2 at 2.64 and 1 at 2.81 Å) and 9 Pd at 2.68 to 2.82 Å [cuboctahedron]", "Pd7": "2 Ni at 2.68 and 2.77 Å and 10 Pd at 2.68 to 2.80 Å [cuboctahedron]"}, "lowest_mixture_of_other_formulas": [{"formula": "NiPd3", "space_group": "P4/mmm", "share_of_atoms": 0.533, "formation_energy_eV_per_atom": -0.023, "structure_is_by_analogy": true}, {"formula": "Pd", "share_of_atoms": 0.467}], "energy_above_that_mixture_meV_per_atom": 12}, "notes_on_the_results": {"notes": ["The relaxed crystal is itself among the listed phases, one from Alexandria."]}, "run_times": {"relaxation_and_ground_state": ["The learned potential PET-OMat, first guess at the structure, which DFT may not use (15 atoms): 9 s on 4 vCPUs (AMD EPYC).", "r²SCAN single point, 5 runs (spin-polarised): from 25 s (15 atoms, 48 k-points) to 6.2 min (30 atoms, 90 k-points, light settings) on 4 vCPUs, summing to 16 min.", "r²SCAN single point, 8 runs (light settings): from 11 s (15 atoms, 160 k-points) to 3.0 min (30 atoms, 96 k-points, spin-polarised) on 16 vCPUs, summing to 12 min.", "r²SCAN single point, 7 runs (spin-polarised): from 4 s (15 atoms, 192 k-points, light settings) to 9 s (30 atoms, 216 k-points) on one H100 GPU, summing to 44 s.", "r²SCAN relaxation, 2 runs (15 atoms, spin-polarised, 4 steps): 63 s (200 k-points) and 1.7 min (432 k-points) on 16 vCPUs (AMD EPYC).", "r²SCAN relaxation (30 atoms, 96 k-points, spin-polarised, 4 steps): 9 s on one H100 GPU.", "r²SCAN single point (15 atoms, 160 k-points, spin-polarised, light settings): 76 s on 16 vCPUs (AMD EPYC).", "r²SCAN single point (30 atoms, 80 k-points, spin-polarised, light settings): 8.6 min on 32 vCPUs (AMD EPYC).", "r²SCAN single point, 3 runs (30 atoms, spin-polarised, light settings): from 15 s (90 k-points) to 16 s (96 k-points) on one H100 GPU, summing to 46 s.", "r²SCAN single point (30 atoms, 80 k-points, spin-polarised, light settings): 21 min on 4 vCPUs (Intel Xeon Platinum 8488C).", "r²SCAN single point, with its SCF unconverged (30 atoms, 80 k-points, spin-polarised, light settings): 9.5 min on 16 vCPUs (Intel Xeon).", "r²SCAN single point with band energies, 2 runs (15 atoms, 432 k-points, spin-polarised): 8 s (bands at 277 k-points) and 8 s (bands at 276 k-points) on one H100 GPU.", "Together these used 14 vCPU-hours and 1.9 min of an H100."]}}